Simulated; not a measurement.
{"formula": "RbLiMg(BH4)4", "space_group": "Aea2", "property": "Bader charges", "method": {"name": "r²SCAN, with Bader's analysis of the density", "program": "our DFT code", "known_error": "In our tests on over 100 crystals, our DFT code's and VASP's mean charges of an element differed by 0.01 e in the median, and by about 0.3 e at most, in perchlorates, where our DFT code's match a calculation with all the electrons."}, "notes": ["Sites are numbered by element in the order of the structure's list, and are given only where an element's atoms differ by 0.05 e or more.", "A Bader charge is not an oxidation state: in a salt it's usually smaller, and in an alloy it also counts how the atoms share the space.", "Our own script averages the atoms' charges, and gives any maximum of the density on a bond between two like atoms of a non-metal or metalloid to those atoms.", "The remaining notes are on the crystal's structure and ground state.", "The gap in r²SCAN is typically 20 to 30% too narrow, by our tests."], "values": {"mean_charges_e": {"Rb": 0.89, "Li": 0.91, "Mg": 1.72, "B": 1.79, "H": -0.67}, "charges_of_unlike_sites_e": {"H1": -0.69, "H2": -0.66, "H3": -0.65, "H4": -0.7, "H5": -0.68, "H6": -0.68, "H7": -0.62, "H8": -0.65}, "mean_basin_volumes_Å3": {"Rb": 27.7, "Li": 3.6, "Mg": 5.5, "B": 3.8, "H": 11.2}}, "structure": {"cell": {"a": 8.124, "b": 9.374, "c": 12.34}, "sites": [["Rb", "4a", 0, 0, 0.0033], ["Li", "4a", 0, 0, 0.3602], ["Mg", "4a", 0, 0, 0.6449], ["B", "8b", 0.1064, 0.1669, 0.5088], ["B", "8b", 0.2444, 0.4976, 0.2565], ["H", "8b", 0.019, 0.1971, 0.5872], ["H", "8b", 0.0248, 0.1887, 0.4278], ["H", "8b", 0.1369, 0.5679, 0.7292], ["H", "8b", 0.1481, 0.0412, 0.5118], ["H", "8b", 0.2148, 0.4099, 0.1851], ["H", "8b", 0.1309, 0.0822, 0.7714], ["H", "8b", 0.2281, 0.2403, 0.5118], ["H", "8b", 0.2653, 0.4292, 0.3387]], "relaxed_in": "r²SCAN", "starting_structure": "a calculated one from the Materials Project"}, "ground_state": {"method": "r²SCAN", "program": "our DFT code", "energy_above_hull_meV_per_atom": 0, "magnetic_order": "none"}, "run_times": {"this_property": ["Our DFT code, r²SCAN single point with Bader charges (46 atoms, 105 k-points): 24 s on 16 vCPUs (Intel Xeon)."]}}